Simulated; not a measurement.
{"formula": "Ba4Nb2WO12", "space_group": "R3m", "property": "electronic permittivity and Born charges", "method": {"name": "HSE06 perturbation theory, with the ions held, on the structure from r²SCAN", "program": "dft", "known_error": "In our tests of HSE06 on 19 crystals without moments, the electronic permittivity was typically 2% from the measured one, and at worst 35% too low."}, "notes": ["The indices and the reflectance, at normal incidence, hold well below the gap and above the vibrations, and the polarisability is by Clausius and Mossotti's relation. A single permittivity is a mean over directions, and the single index and the reflectance follow from the mean electronic permittivity. The principal indices are listed lowest first, and the birefringence is their spread.", "Tensors have x along a and y in the plane of a and b, and a Born tensor is that of the atom at its site's listed position, with a row for each direction of the field. An element's sites are numbered in the structure's order.", "The structure's stability wasn't tested in HSE06.", "The values leave out spin–orbit coupling.", "The remaining notes are on the crystal's structure and ground state.", "In a wide-gap oxide of Ti, V, Nb, Ta, Mo or W, the gap in r²SCAN is typically 0 to 15% below the measured edge of absorption, by our tests."], "structure": {"cell": {"a": 5.785, "c": 28.143}, "sites": [["Ba", "3a", 0, 0, 0], ["Ba", "3a", 0, 0, 0.1532], ["Ba", "3a", 0, 0, 0.4232], ["Ba", "3a", 0, 0, 0.5792], ["Nb", "3a", 0, 0, 0.2898], ["Nb", "3a", 0, 0, 0.7127], ["W", "3a", 0, 0, 0.8678], ["O", "9b", 0.1631, 0.8369, 0.3277], ["O", "9b", 0.1637, 0.8363, 0.7428], ["O", "9b", 0.1645, 0.8355, 0.9141], ["O", "9b", 0.1753, 0.8247, 0.503]], "relaxed_in": "r²SCAN", "starting_structure": "a calculated one from the Materials Project"}, "values": {"electronic_permittivity": 4.35, "refractive_index": 2.09, "principal_refractive_indices": [2.006, 2.125, 2.125], "birefringence": 0.119, "reflectance_below_the_gap": 0.124, "electronic_polarisability_Å3_per_formula_unit": 34.3, "electronic_permittivity_tensor": [[4.52, 0, 0], [0, 4.52, 0], [0, 0, 4.02]], "born_charges_e": [{"site": "Ba1", "mean": 2.71, "tensor": [[2.9, 0, 0], [0, 2.9, 0], [0, 0, 2.34]]}, {"site": "Ba2", "mean": 3.09, "tensor": [[2.89, 0, 0], [0, 2.89, 0], [0, 0, 3.48]]}, {"site": "Ba3", "mean": 3.08, "tensor": [[2.95, 0, 0], [0, 2.95, 0], [0, 0, 3.35]]}, {"site": "Ba4", "mean": 2.69, "tensor": [[3.04, 0, 0], [0, 3.04, 0], [0, 0, 1.99]]}, {"site": "Nb1", "mean": 7.26, "tensor": [[7.84, 0, 0], [0, 7.84, 0], [0, 0, 6.1]]}, {"site": "Nb2", "mean": 5.84, "tensor": [[6.37, 0, 0], [0, 6.37, 0], [0, 0, 4.79]]}, {"site": "W", "mean": 6.9, "tensor": [[7.44, 0, 0], [0, 7.44, 0], [0, 0, 5.82]]}, {"site": "O1", "mean": -2.81, "tensor": [[-3.54, 0.98, -1.36], [0.98, -2.41, 0.79], [-1.14, 0.66, -2.49]]}, {"site": "O2", "mean": -2.43, "tensor": [[-3.0, 0.74, -0.67], [0.74, -2.15, 0.39], [-0.69, 0.4, -2.14]]}, {"site": "O3", "mean": -2.95, "tensor": [[-3.76, 1.11, -1.58], [1.11, -2.49, 0.91], [-1.29, 0.74, -2.59]]}, {"site": "O4", "mean": -2.34, "tensor": [[-2.9, 0.74, -0.71], [0.74, -2.04, 0.41], [-0.93, 0.54, -2.07]]}]}, "ground_state": {"method": "r²SCAN", "program": "dft", "energy_above_hull_meV_per_atom": 0, "magnetic_order": "none"}, "run_times": {"this_property": ["HSE06 single point (19 atoms, 16 k-points): 19 s on 16 vCPUs (AMD EPYC).", "HSE06 DFPT permittivity and Born charges with their ground state (19 atoms, 16 k-points, further k-points of its own for the field's response): 84 s on 16 vCPUs (AMD EPYC).", "Together these used 27 vCPU-minutes."]}}